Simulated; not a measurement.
{"formula": "Ni5AlTe2", "space_group": "I4/mmm", "property": "relaxed structure and formation energy", "method": {"name": "r²SCAN+rVV10", "program": "dft", "known_error": "On layered crystals in our tests, it missed measured formation enthalpies by 0.08 eV per atom and volumes by 1.9% on average. Its competing phases and elements may have used one too. Put on one zero, their energies agreed within 0.13 meV per atom in nine of ten, but about one magnetic run in fifty ended in another state."}, "notes": ["A learned potential took the relaxation's first steps, and DFT finished it. No distortion of lower symmetry was looked for, except any that an order of spins or orbitals brings, so the crystal may be unstable against one.", "The values with spin–orbit coupling rest on a further run, with no atom moved and the spins started along c. All the others leave it out.", "The hull is built from a list of measured and predicted phases of these elements, in the same method. Most of those were relaxed by a learned potential and then loosely by DFT, which in a few left the potential's cell as it was.", "In our tests the cohesive energies of 22 transition metals missed by 0.4 eV per atom on average, and a compound carries its elements' errors in proportion.", "The states at the Fermi level are averaged over about 0.1 eV.", "A label such as Ni1 counts that element's sites, in the structure's order.", "The formation energy is relative to ferromagnetic fcc Ni, fcc Al and trigonal Te.", "Our list of phases has no other structure of this formula, so none was compared."], "caution": "Some of these results are doubtful; see the notes after them.", "values": {"formation_energy_eV_per_atom": -0.344, "energy_above_hull_meV_per_atom": 0, "cohesive_energy_eV_per_atom": 4.51, "band_gap_eV": 0.0, "states_at_fermi_level_per_eV_per_atom": 0.36, "unenhanced_sommerfeld_coefficient_mJ_per_K2_per_mol_of_atoms": 0.85, "density_g_per_cm3": 7.44, "volume_Å3_per_atom": 16.05, "magnetic_order": "antiferromagnetic", "kind_of_order_is_decided_in_this_method": false, "net_moment_μB_per_formula_unit": 0.0, "formation_energy_with_spin_orbit_eV_per_atom": -0.341, "band_gap_with_spin_orbit_eV": 0.0, "states_at_fermi_level_with_spin_orbit_per_eV_per_atom": 0.37, "dimensions_of_bonding": 2, "is_polar": false, "nearest_neighbours_Å": {"Ni–Al": 2.47, "Ni–Ni": 2.47, "Ni–Te": 2.48}, "neighbours": {"Ni1": "8 Ni at 2.47 Å and 4 Al at 2.56 Å [cuboctahedron]", "Ni2": "6 Ni (2 at 2.47 and 4 at 2.56 Å), 2 Al at 2.47 Å and 2 Te at 2.48 Å", "Al": "12 Ni (8 at 2.47 and 4 at 2.56 Å) [cuboctahedron]", "Te": "4 Ni at 2.48 Å"}, "shortest_distances_of_other_pairs_Å": {"Al–Al": 3.63}, "lowest_mixture_of_other_formulas": [{"formula": "Ni3Al", "space_group": "Pm-3m", "share_of_atoms": 0.5, "formation_energy_eV_per_atom": -0.42, "structure_is_from": "the Materials Project"}, {"formula": "NiTe", "space_group": "R3m", "share_of_atoms": 0.5, "formation_energy_eV_per_atom": -0.208, "structure_is_by_analogy": true}], "energy_above_that_mixture_meV_per_atom": -30}, "structure": {"cell": {"a": 3.625, "c": 19.541}, "sites": [["Ni", "2a", 0, 0, 0], ["Ni", "8g", 0, 0.5, 0.0859], ["Al", "2b", 0, 0, 0.5], ["Te", "4e", 0, 0, 0.1725]], "relaxed_in": "r²SCAN+rVV10", "before_relaxation": {"source": "a guess, made by putting other elements into another crystal's structure, and relaxing or resizing it with learned potentials", "space_group": "I4/mmm", "cell": {"a": 3.658, "c": 19.108}, "sites": [["Ni", "2a", 0, 0, 0], ["Ni", "8g", 0, 0.5, 0.0873], ["Al", "2b", 0, 0, 0.5], ["Te", "4e", 0, 0, 0.175]]}}, "notes_on_the_results": {"notes": ["The strongest bonds, judged by their lengths, form layers, and the shortest contact between those is Te–Te at 3.97 Å.", "The relaxed crystal is itself among the listed phases, one built by analogy with a form of Ni₅SnTe₂.", "The magnetic order is undecided, since the lowest states are too close to rank with confidence. Only some starts reach its moments, and DFT often gives such a metal moments that the real one lacks, so this one's may not be real."]}, "run_times": {"relaxation_and_ground_state": ["The learned potential PET-OMat, first guess at the structure, which DFT may not use (8 atoms): 13 s on 4 vCPUs (AMD EPYC).", "r²SCAN+rVV10 single point, 9 runs (8 atoms): from 8 s (256 k-points, light settings) to 30 s (256 k-points, spin-polarised, light settings) on 4 vCPUs (AMD EPYC), summing to 2.5 min.", "r²SCAN+rVV10 single point, 8 runs (16 atoms, 128 k-points, spin-polarised, light settings): 10 to 19 s each on 16 vCPUs (AMD EPYC), summing to 1.9 min.", "r²SCAN+rVV10 relaxation, 3 runs (8 atoms): from 10 s (288 k-points, 7 steps) to 32 s (675 k-points, spin-polarised, 6 steps) on 16 vCPUs (AMD EPYC), summing to 59 s.", "r²SCAN+rVV10 single point with band energies (8 atoms, 675 k-points, bands at 157 k-points, spin-polarised): 31 s on 16 vCPUs (AMD EPYC).", "r²SCAN+rVV10 single point with density of states (8 atoms, 144 k-points, 1,152-point k-mesh for the density of states, spin-polarised): 14 s on 16 vCPUs (AMD EPYC).", "r²SCAN+rVV10+SOC single point with density of states (8 atoms, 144 k-points, 1,152-point k-mesh for the density of states): 99 s on 16 vCPUs (AMD EPYC).", "Together these used 95 vCPU-minutes."]}}